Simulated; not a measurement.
{"formula": "Fe2InO4", "space_group": "C2/m", "property": "electric field gradients and quadrupole couplings", "method": {"name": "r²SCAN+U (U = 2.5 eV on Fe)", "program": "dft", "known_error": "In our tests on 74 crystals, none a known magnet or with a U, 83 quadrupole couplings lay typically 10% from the measured ones, but small ones can be far off, and in four salts with nearly degenerate d orbitals Fe's Mössbauer splittings were mostly 1.6 to 3 times too large."}, "notes": ["The gradients are for atoms at rest. Vzz is the tensor's principal value of largest size. A coupling is the size of eQVzz/h, for the isotope's tabulated quadrupole moment Q (Stone, IAEA, INDC(NDS)-0833, 2021). A site's number counts its element's sites in the structure's order.", "Spin–orbit coupling is left out, which can move the gradients at and beside In. In our tests it moved some heavy elements' by next to nothing, and Bi's in Bi₂Se₃ by over half.", "The gradients are those of the magnetic state, whose order, uneven filling of the orbitals or slight distortion can give a site a gradient or an asymmetry that the structure's symmetry forbids. Where it makes a site's atoms differ, the largest is given. An NQR line leaves out the hyperfine field of that order, which would split it.", "The remaining notes are on the crystal's structure and ground state.", "r²SCAN+U can choose the wrong magnetic order, or give one to a crystal that really has none.", "With a U, an order of the d orbitals can distort a crystal far more than it really does."], "caution": "Some of these results are doubtful; see the notes after them.", "values": {"sites": {"Fe": {"Vzz_1e21_V_per_m2": 10.1, "asymmetry": 0.12}, "In": {"Vzz_1e21_V_per_m2": 9.23, "asymmetry": 0.01, "Vzz_axis": "at 62° to its shortest bond (to O)", "isotope": "115In", "quadrupole_coupling_size_MHz": 172, "highest_NQR_line_MHz": 28.7}, "O1": {"Vzz_1e21_V_per_m2": -3.19, "asymmetry": 0.33, "isotope": "17O", "quadrupole_coupling_size_MHz": 1.98, "highest_NQR_line_MHz": 0.581}, "O2": {"Vzz_1e21_V_per_m2": -0.97, "asymmetry": 0.05, "isotope": "17O", "quadrupole_coupling_size_MHz": 0.601, "highest_NQR_line_MHz": 0.18}}}, "structure": {"cell": {"a": 5.824, "b": 3.383, "c": 8.745, "beta": 101.99}, "sites": [["Fe", "4i", 0.2153, 0, 0.6455], ["In", "2a", 0, 0, 0], ["O", "4i", 0.1306, 0, 0.3872], ["O", "4i", 0.2961, 0, 0.8783]], "relaxed_in": "r²SCAN+U (U = 2.5 eV on Fe)", "starting_structure": "a calculated one from the Materials Project"}, "ground_state": {"method": "r²SCAN+U", "program": "dft", "energy_above_hull_meV_per_atom": 49, "magnetic_order": "antiferromagnetic"}, "notes_on_the_results": {"notes": ["By Löwdin's projections, In's p orbital along the axis of Vzz holds 0.39 electrons, and the two across it 0.40 each on average. These counts move charge from anions to cations, so they compare only between sites with like neighbours, and to about 0.03 electron. In our tests an imbalance of under 0.2 electron followed the gradient poorly.", "At Fe, O1 and O2, a coarser mesh of k-points may change the gradient by up to a quarter, or by 0.04 × 10²¹ V/m² where it is small.", "The remaining notes are on the crystal's structure and ground state.", "The crystal's relaxation began in space group R-3m with 7 atoms in the primitive cell, and didn't keep that symmetry.", "The lowest calculated mixture of competing phases rests on the fitted energy of Fe, with which that metal's compounds are usually off by 0.1 eV for each of its atoms, and seldom by over 0.3. Alloys and other metal-rich compounds of Fe are left out in r²SCAN+U, and one of them might lower the mixture.", "The electrons with a U may settle in several states, and this is the lowest that a search found in this cell.", "The crystal comes out as a metal with its U, which suits insulators: a U favours moments, and an order of charges or orbitals that would open a gap can be missed."]}, "run_times": {"this_property": ["r²SCAN+U single point with electric field gradients, 2 runs (14 atoms, spin-polarised): 61 s (540 k-points) and 70 s (1,200 k-points) on 16 vCPUs (AMD EPYC).", "r²SCAN+U single point (14 atoms, 576 k-points, spin-polarised): 78 s on 16 vCPUs (AMD EPYC).", "Together these used 56 vCPU-minutes."]}}